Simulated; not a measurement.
{"formula": "Sr2RhF8", "space_group": "C2/m", "property": "band gap", "method": {"name": "HSE06, without phonons or spin–orbit coupling", "program": "dft", "known_error": "In our one test on a magnet of a 4d or 5d metal HSE06's gap was about 2 eV wider than the measured one, and in 44 magnetic insulators of 3d metals it missed by 0.7 eV on average."}, "notes": ["Whether the gap is direct is judged in the zone of the magnetic cell, which is twice as large as the crystal's primitive cell and folds its bands.", "An atomic sphere holds only a third to three quarters of a 4d or 5d ion's spin.", "The remaining notes are on the crystal's structure and ground state.", "r²SCAN can choose the wrong magnetic order, or give one to a crystal that really has none."], "caution": "The crystal's structure or ground state is in some doubt; see the notes after the results.", "values": {"band_gap_eV": 2.3, "gap_type": "indirect, but nearly direct", "least_direct_gap_eV": 2.32, "sizes_of_the_largest_moments_within_atomic_spheres_μB": {"Rh": 0.6}}, "structure": {"cell": {"a": 10.079, "b": 7.609, "c": 4.692, "beta": 110.11}, "sites": [["Sr", "4i", 0.3386, 0, 0.6388], ["Rh", "2a", 0, 0, 0], ["F", "4i", 0.1143, 0, 0.758], ["F", "4i", 0.4088, 0, 0.1903], ["F", "8j", 0.1264, 0.1749, 0.2542]], "relaxed_in": "r²SCAN", "starting_structure": "a calculated one from the Alexandria database"}, "ground_state": {"method": "r²SCAN", "program": "dft", "energy_above_hull_meV_per_atom": 19, "band_gap_eV": 0.45, "magnetic_order": "antiferromagnetic"}, "notes_on_the_results": {"notes": ["The remaining notes are on the crystal's structure and ground state.", "The ground state leaves out spin–orbit coupling, which is strong on Rh, and can change or remove the moments, and with them the order and any gap."]}, "run_times": {"this_property": ["HSE06 single point with band energies (22 atoms, 30 k-points, bands at 5 k-points, spin-polarised): 59 s on 16 vCPUs (AMD EPYC)."]}}